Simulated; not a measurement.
{"film": "amorphous Ga–Zn oxide (Ga:Zn = 1:1)", "defect": "an oxygen vacancy", "method": "Plane-wave PAW DFT in VASP 6.6.1, with the potentials In_d, Ga_d_GW, Zn, O and H, at 450 eV, in a periodic amorphous cell of about 72 metal atoms, made self-consistent at the one k-point (¼, ¼, ¼). Each run begins with a rough one in PBEsol, which in a charged cell gives a BRMIX warning, as it starts from neutral atoms. Every run is a single point at a structure that r²SCAN relaxed in our DFT code, in a cell that a learned potential had quenched. A defect's structure is a minimum from a search about one site. It needn't be the lowest there, nor its charge the stable one. The cell has one defect for about 100 O, and a uniform background cancels any charge. Its O are matched to the perfect film's by the least movement, which also names any vacant site, and a distance from the defect is from the nearest of that site and its H. r²SCAN and LAK are meta-GGAs, and HSE06 is a screened hybrid. A shift is a core electron's binding energy, as XPS sees it, less its element's mean in the perfect cell. An initial-state shift has no hole, and is that of the depth of r²SCAN's 1s level, for the metals too. A shift with the hole comes from the cost in total energy of taking an electron from one atom's O 1s, In 3d, Ga 2p or Zn 2p shell and out of the cell, while the valence electrons relax, without spin, and the atoms and the other core electrons are held. That cost less the 1s level's depth is set against its mean over eight O, or two atoms of that metal, drawn at random from the perfect cell, and the difference is added to the initial-state shift. A defect's cell is aligned with the perfect one on the levels of the half of the atoms that lie furthest from the defect. The atoms described are any hydroxyl's O, the nearest metal to any H on metal and, where electrons are trapped, the nearby metal or pair of metals whose spheres gain most s electrons in r²SCAN. Beside an H, those must also match the metals that hold the electrons in our DFT code. If that leaves no O or no metal, the most changed one is added, which is that within 4 Å whose 1s level the defect moves most, up or down. In, Ga and Zn count as bonded to O within 2.65, 2.35 and 2.5 Å, and to H within 2.45, 2.2 and 2.25, and H to O within 1.3.", "film's_making": "The film is modelled by 8 cubic, periodic and stoichiometric cells of 162 atoms, with no surface and no hydrogen of their own. A learned potential cooled each from a melt, at 10 K/ps from 1,900 to 700 K, at no pressure. r²SCAN relaxed the cells to zero pressure, though a cube keeps a shear stress of about 1 GPa, and aged them: it put a vacancy (neutral, and +2) or a proton at each O, or a hydride beside each metal atom, relaxed, undid that and relaxed again, and kept any form that was over 0.04 eV lower with no O–O or metal–metal bond. A wider search can still find lower ones. A sputtered or ALD film isn't made so, and its structure may differ.", "known_errors": "An initial-state shift can have the wrong sign beside a defect: in our first 450 or so defects, r²SCAN's hole added 0.4 to 1.0 eV at a hydroxyl, and took 0.3 to 1.0 eV from a metal with trapped electrons, 0.2 ± 0.1 from a hydride's metal and 0.1 ± 0.2 from an O beside a vacancy. Beside a charged defect that was alone, with no free carriers, the shifts would be roughly 0.2 eV higher for each positive charge and lower for each negative one, which can be 100% of them, and that isn't added. The few drawn atoms leave the zero of the shifts with a hole unsure by about 0.04 eV, or 8% of a shift of 0.5 eV. In five defects' cells, a cutoff of 600 eV or four k-points moved r²SCAN's shifts by at most 0.01 eV, or 2% of their mean size. Between gases, such shifts were within about 5% of those of PySCF with all electrons, though each metal had only two or three gases. No larger cell was tried, and no second code has repeated a film.", "lab_check": "Against hydroxyls' measured O 1s shifts in eight crystalline hydroxides and oxyhydroxides, r²SCAN's were 14% (0.16 eV) off on average, mostly too small, which passes our bar of 25%. LAK's and HSE06's were 12% off. In amorphous InGaZnO₄, ZnGa₂O₄ and ZnAl₂O₄, seven separations of O 1s from a metal's line, less the same in that metal's own oxide, were 92% (0.23 eV) off in r²SCAN, which misses that bar, though the sources themselves scatter by 0.1 to 0.3 eV. The shifts of metal–metal bonds in GaSe and InSe had the right sign and were 33% too small, but are too few for a test. No shift at a vacancy or a hydride was checked.", "series": "XPS shifts: oxygen vacancies in amorphous Ga–Zn oxide (Ga:Zn = 1:1)", "cell": {"name": "cell 7, site 82", "atoms_with_no_defect": "Ga36 Zn36 O90", "side_Å": 12.69, "film's_density_g/cm³": 5.17}, "charge": "0", "metals_about_the_vacant_site_in_the_perfect_film": "GaZn2", "atoms_within_4_Å_of_the_defect_or_described_below,_by_their_numbers_in_this_cell,_xyz_in_Å": "the vacant site: 0.00 0.00 0.00; Ga 2: -0.78 -0.14 1.30; Zn 47: -1.27 0.46 -1.14; Zn 52: 1.50 1.46 0.41; O 150: -0.05 1.60 1.89; O 83: 2.46 0.68 -1.23; Ga 33: 1.20 0.33 -2.56; O 104: -0.30 1.33 -2.55; O 121: 0.97 -1.53 -2.27; O 131: -2.38 -1.17 1.33; O 117: -0.21 -0.72 3.02; O 97: -0.31 -3.16 -0.22; Ga 15: 1.33 -2.81 -1.02; O 147: 0.70 3.23 -0.05; Zn 57: -2.72 -1.89 -0.39; O 76: -2.37 -1.02 -2.18; Ga 31: -0.88 3.10 1.07; O 74: -2.99 1.44 -1.41; O 144: -2.65 2.21 1.53; O 91: 2.75 -2.60 0.15; O 146: 2.76 2.38 1.59", "atoms": [{"line": "O 1s of atom 131", "is": "the most changed O within 4 Å", "neighbours_(and_how_many_O_each_metal_has)": "Ga at 1.81 Å (4 O), Zn at 1.89 Å (4 O), Ga at 1.90 Å (3 O)", "from_the_defect_Å": 2.96, "in_the_perfect_film": "Ga at 1.83 Å (4 O), Ga at 1.86 Å (4 O), Zn at 1.91 Å (4 O)", "moved_from_there_Å": 0.11, "initial-state_shift_in_r²SCAN_eV": 0.03, "of_which_the_change_from_the_perfect_film_eV": -0.36, "shift_with_the_hole_eV": {"r²SCAN": -0.03, "LAK": -0.04, "HSE06": -0.04}}, {"line": "Ga 2p of atom 2", "is": "a metal with a share of the trapped electrons", "neighbours": "O at 1.89, 1.90 and 1.97 Å; nearest metal Zn at 2.56 Å", "from_the_defect_Å": 1.52, "in_the_perfect_film": "O at 1.83, 1.84, 1.86 and 1.89 Å; nearest metal Zn at 2.87 Å", "moved_from_there_Å": 0.36, "s_electrons_gained_in_r²SCAN": 0.09, "initial-state_shift_in_r²SCAN_eV": 0.24, "of_which_the_change_from_the_perfect_film_eV": 0.28, "shift_with_the_hole_eV": {"r²SCAN": -0.29, "LAK": -0.27, "HSE06": -0.31}}, {"line": "Zn 2p of atom 47", "is": "a metal with a share of the trapped electrons", "neighbours": "O at 1.93, 2.00 and 2.12 Å; nearest metal Ga at 2.56 Å", "from_the_defect_Å": 1.77, "in_the_perfect_film": "O at 1.91, 1.94, 1.94 and 2.04 Å; nearest metal Ga at 2.84 Å", "moved_from_there_Å": 0.22, "s_electrons_gained_in_r²SCAN": 0.06, "initial-state_shift_in_r²SCAN_eV": 0.72, "of_which_the_change_from_the_perfect_film_eV": 0.69, "shift_with_the_hole_eV": {"r²SCAN": -0.1, "LAK": -0.15, "HSE06": -0.17}}], "other_atoms_within_4_Å": {"columns": "the atom (and its neighbours), its distance from the defect in Å, its initial-state shift in r²SCAN, and the change in that from the perfect film, in eV", "rows": ["Zn 52 (4 O, was 5 O) 2.14 0.54 0.51", "O 150 (Ga2Zn2) 2.48 -0.07 0.30", "O 83 (GaZn3) 2.84 0.61 0.27", "Ga 33 (4 O) 2.84 0.32 0.12", "O 104 (GaZn2) 2.90 -0.07 0.08", "O 121 (Ga2Zn) 2.91 0.22 0.12", "O 117 (Ga2Zn) 3.11 -0.35 -0.01", "O 97 (Ga2Zn) 3.19 0.15 0.01", "Ga 15 (4 O) 3.28 0.05 0.03", "O 147 (GaZn3) 3.30 -0.33 0.00", "Zn 57 (4 O) 3.33 0.33 -0.08", "O 76 (Ga2Zn2) 3.38 0.47 -0.08", "Ga 31 (5 O) 3.40 -0.11 0.03", "O 74 (Ga2Zn) 3.60 -0.01 -0.19", "O 144 (Ga2Zn) 3.77 -0.31 -0.02", "O 91 (Ga3) 3.79 -0.22 0.00", "O 146 (GaZn3) 3.98 -0.12 -0.04"]}, "initial-state_shifts_in_r²SCAN_of_the_cell's_89_O": {"mean_change_from_the_perfect_film_of_the_13_within_4_Å_eV": 0.0, "greatest_eV": {"here": 0.78, "at_the_same_sites_in_the_perfect_film": 0.78}, "number_over_+0.8_eV": {"here": 0, "at_the_same_sites_in_the_perfect_film": 0}}, "mean_seconds_for_one_hole_on_16_vCPUs,_with_the_last_two_starting_from_r²SCAN's_orbitals": {"the start in PBEsol": 282, "r²SCAN": 296, "LAK": 368, "HSE06": 2547}, "run_times": ["r²SCAN ground state, with core levels and field gradients, in VASP, 2 runs (161 to 162 atoms): 645 to 682 s each on 16 vCPUs (AMD EPYC).", "single points with a core hole in r²SCAN, then LAK, then HSE06, in VASP, 3 runs (161 atoms): 2,707 to 5,042 s each on 16 vCPUs (AMD EPYC).", "LAK ground state, with core levels and field gradients, in VASP (161 atoms): 657 s on 16 vCPUs (AMD EPYC).", "HSE06 ground state, with core levels and field gradients, in VASP (161 atoms): 4,824 s on 16 vCPUs (Intel Xeon)."]}